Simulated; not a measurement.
{"formula": "Au4InGe", "space_group": "C2/m", "property": "relaxed structure and formation energy", "method": {"name": "r²SCAN", "program": "dft", "known_error": "On alloys and other crystals with few anions or none in our tests, it missed measured formation enthalpies by 0.05 eV per atom and volumes by 1.5% on average. Its competing phases and elements may have used any of our builds. Put on one zero, their energies agreed within 0.13 meV per atom in nine of ten, but about one magnetic run in fifty ended in another state."}, "notes": ["A learned potential took the relaxation's first steps, and DFT finished it. No distortion of lower symmetry was looked for, except any that an order of spins or orbitals brings, so the crystal may be unstable against one.", "The values with spin–orbit coupling rest on a further run, with no atom moved. All the others leave it out.", "The hull is built from a list of measured and predicted phases of these elements, in the same method. Most of those were relaxed by a learned potential and then loosely by DFT, which in a few left the potential's cell as it was.", "In our tests the cohesive energies of 22 transition metals missed by 0.4 eV per atom on average, and a compound carries its elements' errors in proportion.", "The states at the Fermi level are averaged over about 0.1 eV.", "A label such as Au1 counts that element's sites, in the structure's order.", "The formation energy is relative to fcc Au, tetragonal In and diamond Ge.", "Our list of phases has no other structure of this formula, so none was compared."], "structure": {"cell": {"a": 10.748, "b": 7.475, "c": 6.096, "beta": 99.39}, "sites": [["Au", "4g", 0, 0.1871, 0], ["Au", "4i", 0.2247, 0, 0.1855], ["Au", "8j", 0.1226, 0.2924, 0.4337], ["In", "4i", 0.1712, 0, 0.7255], ["Ge", "4i", 0.4558, 0, 0.1943]], "relaxed_in": "r²SCAN", "before_relaxation": {"source": "a calculated one from the Alexandria database", "space_group": "C2/m", "cell": {"a": 11.004, "b": 7.596, "c": 6.067, "beta": 99.41}, "sites": [["Au", "4g", 0, 0.189, 0], ["Au", "4i", 0.2197, 0, 0.1978], ["Au", "8j", 0.1225, 0.295, 0.4351], ["In", "4i", 0.1716, 0, 0.7296], ["Ge", "4i", 0.4499, 0, 0.1961]]}}, "values": {"formation_energy_eV_per_atom": -0.026, "energy_above_hull_meV_per_atom": 69, "cohesive_energy_eV_per_atom": 3.35, "band_gap_eV": 0.0, "states_at_fermi_level_per_eV_per_atom": 0.28, "unenhanced_sommerfeld_coefficient_mJ_per_K2_per_mol_of_atoms": 0.67, "density_g_per_cm3": 13.41, "volume_Å3_per_atom": 20.13, "magnetic_order": "none", "formation_energy_with_spin_orbit_eV_per_atom": -0.027, "band_gap_with_spin_orbit_eV": 0.0, "states_at_fermi_level_with_spin_orbit_per_eV_per_atom": 0.29, "dimensions_of_bonding": 3, "is_polar": false, "nearest_neighbours_Å": {"Au–Ge": 2.48, "Au–In": 2.77}, "neighbours": {"Au1": "2 Ge at 2.70 Å, 5 Au (1 at 2.80, 2 at 2.86 and 2 at 2.87 Å) and 2 In at 3.02 Å", "Au2": "1 Ge at 2.48 Å, 1 In at 2.77 Å and 6 Au (2 at 2.86, 2 at 2.97 and 2 at 3.04 Å)", "Au3": "2 Ge at 2.63 and 2.98 Å, 6 Au at 2.80 to 3.10 Å and 2 In at 2.81 and 2.99 Å", "In": "7 Au at 2.77 to 3.02 Å", "Ge": "7 Au at 2.48 to 2.98 Å and 1 Ge at 2.69 Å"}, "shortest_distances_of_other_pairs_Å": {"In–Ge": 3.83}, "lowest_mixture_of_other_formulas": [{"formula": "Au10In3", "space_group": "P6_3/m", "share_of_atoms": 0.433, "formation_energy_eV_per_atom": -0.131, "structure_is_from": "the Materials Project"}, {"formula": "Au5In", "space_group": "R32", "share_of_atoms": 0.4, "formation_energy_eV_per_atom": -0.095, "structure_is_from": "Alexandria"}, {"formula": "Ge", "share_of_atoms": 0.167}], "energy_above_that_mixture_meV_per_atom": 69}, "notes_on_the_results": {"notes": ["No lower state came from starting with parallel spins.", "Its electrons could fill whole bands, but these overlap the next by at least 1.39 eV."]}, "run_times": {"relaxation_and_ground_state": ["The learned potential PET-MAD, first guess at the structure, which DFT may not use (12 atoms): 18 s on 4 vCPUs (AMD EPYC).", "r²SCAN single point, 2 runs (12 atoms): 18 s (144 k-points, light settings) and 25 s (48 k-points, spin-polarised) on 4 vCPUs (Intel Xeon).", "r²SCAN single point, 3 runs (12 atoms): from 9 s (144 k-points, spin-polarised, light settings) to 24 s (392 k-points) on 16 vCPUs, summing to 48 s.", "r²SCAN relaxation (12 atoms, 180 k-points, 6 steps): 26 s on 16 vCPUs (Intel Xeon).", "r²SCAN single point with band energies (12 atoms, 192 k-points, bands at 271 k-points): 36 s on 16 vCPUs (Intel Xeon).", "r²SCAN single point with density of states (12 atoms, 80 k-points, 640-point k-mesh for the density of states): 23 s on 16 vCPUs (Intel Xeon).", "r²SCAN+SOC single point with density of states (12 atoms, 80 k-points, 640-point k-mesh for the density of states): 99 s on 16 vCPUs (Intel Xeon).", "Together these used 66 vCPU-minutes."]}}